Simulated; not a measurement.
{"property": "core-level binding energies and their shifts (XPS)", "molecule": "Sn(OMe)4", "molecule_name": "tetramethoxotin", "structure_from": "One conformer of a single free molecule, which r²SCAN+rVV10 in our DFT code relaxed from the learned potential OrbMol's. Some such vapours are largely dimers, and some of these compounds may never have been made.", "series": ["Core levels of compounds of Sn, as free molecules, changing the ligands", "Core levels of the compounds M(OMe)4, as free molecules, changing the central atom M"], "definition": "A binding energy is the energy that takes one electron out of that atom's core shell, with the other electrons relaxed and the nuclei held, as in the main line of an X-ray photoelectron spectrum (XPS). It counts from the vacuum level. A shift is this line less the other, so that a positive one is a higher binding energy. Its initial-state part is the change in the depth of the shell's Kohn–Sham level without a hole, and its final-state part is the rest, which is negative where the hole is better screened. Satellites, multiplets and vibrations are left out.", "method": "Plane-wave PAW DFT in VASP 6.6.1, in r²SCAN, HSE06, RPBE and PBEsol, all on that one structure, with a cutoff of 450 eV, real-space projectors, Gaussian smearing of 0.05 eV and a cube 17 Å wide, with the Coulomb kernel cut off. The PAW files are Sn_d, C, O and H. Each energy is the difference of two self-consistent total energies, with and without the hole (ΔSCF). The hole is spherical and has no spin, and the rest of the core is frozen. The runs have no spin. The electron leaves the molecule. With a hole the bands' fillings are held, with few or no empty bands, so VASP's warnings of too few bands and of their order are expected. The energy is minimised until a step gains under 3 meV, or for at most 40 steps (twice, if those still gain over 30), in PBEsol from the ground state's orbitals, and then in each other functional from the last one's. That aims at the state which grows out of the ground state, though where the hole pulls an empty level down, electrons can drift into it. Charges are Bader's, from critic2, and count the hole's own. They're only a rough guide to a shift, since a hole makes its atom's basin swell, and the border between two atoms of one element moves easily.", "scale": "The calculation gives only differences, so each functional is made to match one measured line of each element, which no shift depends on: Sn 3d5/2 at 484.9 eV from the Fermi level in white tin (as given by the X-Ray Data Booklet), with HSE06 made to match r²SCAN on SnMe4 gas instead; C 1s at 290.84 eV in CH4 gas (as given by Wang and Chong, 2025); O 1s at 539.9 eV in H2O gas (as given by Ozaki et al., 2016). ", "known_errors": "Our lab check was on free molecules. r²SCAN missed 90 measured shifts between two gases or two atoms of one by 0.14 eV on average, or 7% of their mean size (HSE06 by 0.16 eV, RPBE by 0.21 eV and PBEsol by 0.17 eV), and by 0.8 at most, and had the right sign in 86 of the 86 of 0.2 eV or more. That met our own marks. The scale of Sn is set in a metallic crystal, and carries over to other materials less well. On such scales r²SCAN's binding energies of gases were off from measurements by -0.1 to +0.1 eV for Sn, -1.2 to -0.3 eV for Ti, -1.1 to -0.3 eV for Cr, +0.3 to +0.4 eV for Fe and +0.2 to +0.9 eV for Co (at most 0.3%), and no other element was tested. A distance between such a line and another element's has that error too, and shifts between like compounds should be surer. On the molecules by which we chose the PAW files, r²SCAN's shifts differed on average from those of all-electron PySCF, whose whole core relaxes, by 0.03 eV for Sn (1%; 5 molecules; 0.17 eV in the final-state part alone), 0.05 eV for C (1%; 10 molecules; 0.03 eV in the final-state part alone) and 0.03 eV for O (2%; 8 molecules; 0.05 eV in the final-state part alone). A line also depends on its structure: bonds 0.02 Å shorter moved one molecule's Hf 4f by 0.22 eV.", "lines": [{"line": "Sn 3d5/2", "atom": "Sn1", "which_is": "Sn bonded to 4 O", "atoms_like_it_with_itself": 1, "bond_lengths_ang": {"O": [1.95, 1.95, 1.95, 1.95]}, "binding_energy_eV": {"r²SCAN": 492.84, "HSE06": 493.01, "RPBE": 492.6, "PBEsol": 492.65}, "shifts": [{"from": "free SnMe4's Sn bonded to 4 C", "eV": {"r²SCAN": 1.56, "HSE06": 1.73, "RPBE": 1.48, "PBEsol": 1.47}, "initial-state_part_in_r²SCAN_eV": 1.25, "final-state_part_in_r²SCAN_eV": 0.31}], "in_r²SCAN": {"bader_charge_without_and_with_the_hole_e": [2.39, 2.66]}}, {"line": "C 1s", "atom": "C2", "which_is": "C bonded to 3 H and O", "atoms_like_it_with_itself": 4, "bond_lengths_ang": {"H": [1.09, 1.09, 1.09], "O": [1.43]}, "binding_energy_eV": {"r²SCAN": 292.08, "HSE06": 292.11, "RPBE": 291.96, "PBEsol": 292.02}, "shifts": [{"from": "free CH4's C bonded to 4 H", "eV": {"r²SCAN": 1.24, "HSE06": 1.27, "RPBE": 1.12, "PBEsol": 1.18}, "initial-state_part_in_r²SCAN_eV": 1.78, "final-state_part_in_r²SCAN_eV": -0.54}], "in_r²SCAN": {"bader_charge_without_and_with_the_hole_e": [0.47, -0.57]}}, {"line": "O 1s", "atom": "O3", "which_is": "O bonded to C and Sn", "atoms_like_it_with_itself": 4, "bond_lengths_ang": {"C": [1.43], "Sn": [1.95]}, "binding_energy_eV": {"r²SCAN": 537.38, "HSE06": 537.4, "RPBE": 537.26, "PBEsol": 537.48}, "shifts": [{"from": "free H2O's O bonded to 2 H", "eV": {"r²SCAN": -2.52, "HSE06": -2.5, "RPBE": -2.64, "PBEsol": -2.42}, "initial-state_part_in_r²SCAN_eV": -0.12, "final-state_part_in_r²SCAN_eV": -2.4}], "in_r²SCAN": {"bader_charge_without_and_with_the_hole_e": [-1.16, -0.67]}}], "agreement_of_the_functionals": {"shifts_whose_sign_they_agree_on": 3, "shifts_whose_sign_they_disagree_on": 0, "their_mean_span": "0.21 eV, or 12% of the shifts' mean size"}, "structure": {"about": "In Å. The atoms with lines are numbered.", "atoms": ["Sn1 0.00 0.00 0.00", "C2 -1.36 2.53 -0.58", "O3 -1.18 -0.81 -1.33", "C 2.70 0.13 -1.12", "O 1.89 -0.47 -0.11", "H 2.42 -0.20 -2.12", "H 3.73 -0.17 -0.93", "H 2.65 1.23 -1.09", "O -0.10 1.93 -0.30", "H -2.03 2.49 0.28", "H -1.86 2.05 -1.43", "H -1.18 3.57 -0.83", "C -1.56 -2.18 -1.18", "H -2.00 -2.38 -0.20", "H -2.31 -2.39 -1.95", "H -0.71 -2.85 -1.33", "C 0.22 -0.48 2.88", "O -0.62 -0.65 1.74", "H 0.32 0.57 3.16", "H 1.22 -0.90 2.72", "H -0.25 -1.02 3.71"]}, "run_times": ["the ground state of a molecule in VASP, in PBEsol and then RPBE and then r²SCAN and then HSE06 (21 atoms): 209 s on 16 vCPUs (Intel Xeon).", "a core hole of a molecule in VASP, in PBEsol and then RPBE and then r²SCAN and then HSE06, 3 runs (21 atoms): 198 to 392 s each on 16 vCPUs (Intel Xeon)."]}